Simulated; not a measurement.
{"formula": "Ca2Ti3O8", "space_group": "C2/m", "property": "relaxed structure and formation energy", "method": {"name": "r²SCAN", "program": "dft", "known_error": "On oxides and halides in our tests, it missed measured formation enthalpies by 0.07 eV per atom and volumes by 1% on average. Its competing phases and elements may have used any of our builds. Put on one zero, their energies agreed within 0.13 meV per atom in nine of ten, but about one magnetic run in fifty ended in another state."}, "notes": ["A learned potential took the relaxation's first steps, and DFT finished it. No distortion of lower symmetry was looked for, except any that an order of spins or orbitals brings, so the crystal may be unstable against one.", "The hull is built from a list of measured and predicted phases of these elements, in the same method. Most of those were relaxed by a learned potential and then loosely by DFT, which in a few left the potential's cell as it was.", "In our tests the cohesive energies of 22 transition metals missed by 0.4 eV per atom on average, and a compound carries its elements' errors in proportion.", "A label such as Ti1 counts that element's sites, in the structure's order.", "The formation energy is relative to fcc Ca, ω-Ti (lower in r²SCAN than its usual form) and O₂ molecules.", "The relaxed crystal is itself among the listed phases, one from the Materials Project.", "In a wide-gap oxide of Ti, V, Nb, Ta, Mo or W, the gap in r²SCAN is typically 0 to 15% below the measured edge of absorption, by our tests."], "values": {"formation_energy_eV_per_atom": -3.415, "energy_above_hull_meV_per_atom": 9, "cohesive_energy_eV_per_atom": 6.56, "band_gap_eV": 3.24, "gap_is_direct": false, "least_direct_gap_eV": 3.42, "density_g_per_cm3": 3.66, "volume_Å3_per_atom": 12.29, "magnetic_order": "none", "dimensions_of_bonding": 3, "is_polar": false, "nearest_neighbours_Å": {"Ti–O": 1.9, "Ca–O": 2.3}, "neighbours": {"Ca": "6 O at 2.30 to 2.42 Å [CaO₆ trigonal prism]", "Ti1": "6 O at 1.96 Å [TiO₆ octahedron, angles 83 to 97°]", "Ti2": "6 O (2 at 1.90, 2 at 1.94 and 2 at 2.11 Å) [TiO₆ octahedron, uneven bonds, angles 80 to 99°]", "O1": "3 Ti (1 at 1.96 and 2 at 2.11 Å) and 1 Ca at 2.37 Å", "O2": "2 Ti at 1.90 Å (97° apart) and 1 Ca at 2.32 Å", "O3": "2 Ti at 1.94 and 1.96 Å (101° apart) and 2 Ca at 2.30 and 2.42 Å"}, "shortest_distances_of_other_pairs_Å": {"Ti–Ti": 2.84, "Ca–Ti": 3.35, "Ca–Ca": 3.58}, "lowest_mixture_of_other_formulas": [{"formula": "CaTi2O5", "space_group": "Pbam", "share_of_atoms": 0.615, "formation_energy_eV_per_atom": -3.408, "structure_is_by_analogy": true}, {"formula": "CaTiO3", "space_group": "Pnma", "share_of_atoms": 0.385, "formation_energy_eV_per_atom": -3.447, "structure_is_from": "the Materials Project"}], "energy_above_that_mixture_meV_per_atom": 9}, "structure": {"cell": {"a": 11.134, "b": 6.07, "c": 5.05, "beta": 110.51}, "sites": [["Ca", "4i", 0.2747, 0, 0.8382], ["Ti", "2a", 0, 0, 0], ["Ti", "4h", 0, 0.2662, 0.5], ["O", "4i", 0.0994, 0, 0.4054], ["O", "4i", 0.3965, 0, 0.548], ["O", "8j", 0.1037, 0.2201, 0.8933]], "relaxed_in": "r²SCAN", "before_relaxation": {"source": "a calculated one from the Materials Project", "space_group": "C2/m", "cell": {"a": 11.154, "b": 6.08, "c": 5.062, "beta": 110.49}, "sites": [["Ca", "4i", 0.2745, 0, 0.8379], ["Ti", "2a", 0, 0, 0], ["Ti", "4h", 0, 0.2657, 0.5], ["O", "4i", 0.0994, 0, 0.4054], ["O", "4i", 0.3962, 0, 0.5477], ["O", "8j", 0.1037, 0.2202, 0.8933]]}}, "notes_on_the_results": {"notes": ["Through its 6 O, Ca shares edges with 2 Ca and 3 Ti, and corners with 7 Ti. Through its 6 O, Ti1 shares edges with 2 Ca and 4 Ti, and corners with 6 Ca. Through its 6 O, Ti2 shares edges with 2 Ca and 4 Ti, and corners with 4 Ca.", "Learned potentials relaxed some other structures of this formula and put them higher, and DFT didn't calculate them. The nearest is in space group P6_3mc, and is estimated to lie about 105 meV per atom higher.", "No moments survive from a start with parallel spins.", "The band gap is indirect, from a point near k = (0, 0.56, 0) to the zone-boundary point k = (0, 0, 0.5). The least direct gap lies at Γ. Here k is in the reciprocal axes of the conventional cell."]}, "run_times": {"relaxation_and_ground_state": ["The learned potential PET-MAD, first guess at the structure, which DFT may not use (13 atoms): 12 s on 4 vCPUs (AMD EPYC).", "r²SCAN single point, 2 runs (13 atoms): 11 s (240 k-points) and 12 s (60 k-points, spin-polarised) on 4 vCPUs (AMD EPYC).", "r²SCAN relaxation (13 atoms, 60 k-points, 5 steps): 9 s on 4 vCPUs (AMD EPYC).", "r²SCAN single point with band energies (13 atoms, 60 k-points, bands at 113 k-points): 8 s on 16 vCPUs (AMD EPYC).", "r²SCAN single point with band energies, 2 runs (13 atoms, 60 k-points): 10 s (bands at 34 k-points) and 14 s (bands at 73 k-points) on 4 vCPUs (AMD EPYC).", "Together these used 6.7 vCPU-minutes."]}}